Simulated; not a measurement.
{"film": "amorphous In–Zn oxide (In:Zn = 5:1)", "defect": "an oxygen vacancy", "method": "Plane-wave PAW DFT in VASP 6.6.1, with the potentials In_d, Ga_d_GW, Zn, O and H, at 450 eV, in a periodic amorphous cell of about 72 metal atoms, made self-consistent at the one k-point (¼, ¼, ¼). Each run begins with a rough one in PBEsol, which in a charged cell gives a BRMIX warning, as it starts from neutral atoms. Every run is a single point at a structure that r²SCAN relaxed in our DFT code, in a cell that a learned potential had quenched. A defect's structure is a minimum from a search about one site. It needn't be the lowest there, nor its charge the stable one. The cell has one defect for about 100 O, and a uniform background cancels any charge. Its O are matched to the perfect film's by the least movement, which also names any vacant site, and a distance from the defect is from the nearest of that site and its H. The O K edge is the absorption of X-rays by one O's 1s electron, in the dipole approximation, as the mean of three polarisations. The cell is made self-consistent, without spin, with a whole 1s electron or half of one taken from that O and from the cell, in the meta-GGA r²SCAN or LAK. With that density held, the empty levels are found at four special k-points. A line's energy is its level, plus the cost in total energy of the whole hole in the same functional, plus one constant for each method, which puts crystalline ZnO's highest peak at 537.6 eV, the median of seven published spectra, which span 1.1 eV. Lines are Gaussians, 1 eV wide at half height, and there are no vibrations or excitations of a second electron. Everything is for 528 to 548 eV. The edge is where the cross-section first reaches 0.25 Mb, the mean energy is weighted by it, and a peak is a maximum that stands out by 3% of the highest. An initial-state shift is the depth of r²SCAN's 1s level with no hole, less the mean in the perfect cell. For that, the levels of the half of the atoms that lie furthest from the defect are aligned with the perfect cell's. The O is the hydroxyl's, or at a vacancy the one within 4 Å whose level the vacancy changes most, up or down. It's compared with the O at the same site of the perfect film. A film's spectrum would be the mean over all its O. The initial-state shifts aren't corrected for the charged defect's periodic images or background. In, Ga and Zn count as bonded to O within 2.65, 2.35 and 2.5 Å, and to H within 2.45, 2.2 and 2.25, and H to O within 1.3.", "film's_making": "The film is modelled by 7 cubic, periodic and stoichiometric cells of 174 atoms, with no surface and no hydrogen of their own. A learned potential cooled each from a melt, at 30 K/ps from 1,900 to 700 K, at no pressure. Most compositions were cooled more slowly, but those like this one then tend to crystallise. 1 more of this film's cells was dropped for beginning to crystallise. r²SCAN relaxed the cells to zero pressure, though a cube keeps a shear stress of about 1 GPa, and aged them: it put a vacancy (neutral, and +2) or a proton at each O, or a hydride beside each metal atom, relaxed, undid that and relaxed again, and kept any form that was over 0.04 eV lower with no O–O or metal–metal bond. A wider search can still find lower ones. A sputtered or ALD film isn't made so, and its structure may differ.", "known_errors": "At three sites in r²SCAN with a whole hole, a 3×3×3 mesh in place of the four k-points changed the cross-section by 1% on average, and moved the edge and peaks by at most 0.1 eV, though a faint peak can come or go. No larger cell was tried, and no second code has repeated a spectrum.", "lab_check": "Six measured peaks of crystalline β-Ga₂O₃, In₂O₃ and Mg(OH)₂ were compared with our nearest ones. On the scale that we had fixed beforehand, from the highest peaks of ZnO and MgO, r²SCAN's with a whole hole were 1.0 eV off on average, or 30% of the peaks' spacing, which misses our bar of 15%. That matched different peaks of MgO, so after seeing the spectra we set the scale here on ZnO alone. On it the miss is 0.5 eV (15%) with a whole hole in either functional, which is no fresh test. Half a hole does as well on the oxides, but gives no separate first peak in the hydroxide. The heights weren't checked, and we found no measured spectrum of a film like these or of a defect.", "series": "O K edges: oxygen vacancies in amorphous In–Zn oxide (In:Zn = 5:1)", "cell": {"name": "cell 5, site 156", "atoms_with_no_defect": "In60 Zn12 O102", "side_Å": 13.24, "film's_density_g/cm³": 6.63}, "charge": "+2", "metals_about_the_vacant_site_in_the_perfect_film": "In3", "atoms_within_4_Å_of_the_defect_or_described_below,_by_their_numbers_in_this_cell,_xyz_in_Å": "the vacant site: 0.00 0.00 0.00; O 94: -0.13 -1.08 -1.42; In 0: -0.75 -1.87 0.44; O 135: 0.20 -0.86 1.91; In 25: 0.03 0.97 -1.91; In 55: -0.33 1.12 2.45; O 124: -2.38 0.45 -1.76; Zn 63: 2.05 -1.08 1.98; O 77: 2.04 1.78 -1.46; O 78: 0.61 2.78 1.33; O 116: 3.01 0.39 1.09; O 136: -2.30 0.68 2.24; O 137: -2.81 -2.21 0.32; O 170: -0.20 3.01 -2.13; O 139: -0.35 -3.67 -0.55; In 33: 2.92 2.33 0.42; In 36: -1.71 -1.20 -3.15; O 123: -2.50 2.95 0.26; O 167: -0.30 0.28 -3.88; O 166: 3.20 -2.23 0.88", "about_this_form": ["A wider search in r²SCAN has since found a lower form at this site and charge."], "O": "atom 135", "is": "the most changed O within 4 Å", "neighbours_(and_how_many_O_each_metal_has)": "Zn at 1.86 Å (4 O), In at 2.03 Å (5 O), In at 2.12 Å (5 O)", "from_the_defect_Å": 2.11, "in_the_perfect_film": "Zn at 1.89 Å (4 O), In at 2.13 Å (6 O), In at 2.19 Å (6 O), In at 2.23 Å (5 O)", "moved_from_there_Å": 0.56, "initial-state_shift_in_r²SCAN_eV": 0.48, "of_which_the_change_from_the_perfect_film_eV": 0.47, "absorption_in_the_perfect_film": {"cross-section_in_Mb_at_every_0.5_eV_from_528_eV": {"r²SCAN, whole hole": "0.00 0.00 0.00 0.00 0.01 0.02 0.07 0.16 0.30 0.47 0.64 0.85 1.10 1.12 0.88 0.63 0.54 0.54 0.57 0.58 0.65 0.77 0.87 0.83 0.71 0.57 0.45 0.38 0.36 0.34 0.32 0.33 0.36 0.37 0.39 0.38 0.38 0.39 0.40 0.42 0.43", "r²SCAN, half a hole": "0.00 0.00 0.00 0.01 0.03 0.06 0.12 0.22 0.33 0.47 0.64 0.85 0.98 1.07 1.04 0.81 0.68 0.66 0.64 0.68 0.77 0.91 1.01 1.02 0.92 0.76 0.61 0.51 0.45 0.39 0.38 0.40 0.41 0.44 0.43 0.42 0.43 0.44 0.45 0.48 0.48", "LAK, whole hole": "0.00 0.00 0.00 0.00 0.01 0.03 0.08 0.18 0.31 0.47 0.63 0.86 1.10 1.09 0.82 0.60 0.52 0.52 0.54 0.55 0.62 0.74 0.82 0.78 0.68 0.55 0.43 0.36 0.35 0.34 0.31 0.32 0.34 0.37 0.38 0.37 0.37 0.39 0.40 0.42 0.43"}, "peaks_in_eV_(and_Mb)": {"r²SCAN, whole hole": "534.3 (1.15), 539.1 (0.87)", "r²SCAN, half a hole": "534.7 (1.09), 539.3 (1.03)", "LAK, whole hole": "534.2 (1.14), 539.0 (0.82)"}, "edge_eV": {"r²SCAN, whole hole": 531.84, "r²SCAN, half a hole": 531.66, "LAK, whole hole": 531.79}, "mean_energy_eV": {"r²SCAN, whole hole": 538.67, "r²SCAN, half a hole": 538.82, "LAK, whole hole": 538.66}}, "absorption_with_the_defect": {"cross-section_in_Mb_at_every_0.5_eV_from_528_eV": {"r²SCAN, whole hole": "0.00 0.00 0.00 0.00 0.00 0.03 0.08 0.19 0.36 0.54 0.71 0.85 1.02 1.07 0.87 0.70 0.66 0.63 0.60 0.65 0.72 0.68 0.61 0.55 0.50 0.46 0.44 0.39 0.34 0.31 0.31 0.32 0.32 0.34 0.36 0.37 0.38 0.42 0.45 0.45 0.45", "r²SCAN, half a hole": "0.00 0.00 0.00 0.00 0.02 0.05 0.13 0.24 0.36 0.50 0.69 0.89 1.02 1.04 0.97 0.89 0.83 0.75 0.72 0.80 0.89 0.87 0.76 0.66 0.64 0.64 0.57 0.47 0.39 0.37 0.38 0.38 0.38 0.40 0.41 0.41 0.44 0.48 0.48 0.47 0.47", "LAK, whole hole": "0.00 0.00 0.00 0.00 0.01 0.04 0.11 0.23 0.39 0.57 0.73 0.87 1.04 1.00 0.80 0.67 0.63 0.58 0.55 0.61 0.68 0.65 0.58 0.53 0.49 0.45 0.43 0.39 0.34 0.30 0.30 0.31 0.31 0.33 0.35 0.37 0.38 0.42 0.44 0.44 0.44"}, "peaks_in_eV_(and_Mb)": {"r²SCAN, whole hole": "534.3 (1.09), 538.1 (0.72)", "r²SCAN, half a hole": "534.3 (1.04), 538.2 (0.90)", "LAK, whole hole": "534.2 (1.06), 538.1 (0.68)"}, "edge_eV": {"r²SCAN, whole hole": 531.68, "r²SCAN, half a hole": 531.56, "LAK, whole hole": 531.56}, "mean_energy_eV": {"r²SCAN, whole hole": 538.54, "r²SCAN, half a hole": 538.65, "LAK, whole hole": 538.48}}, "change_from_the_perfect_film_eV": {"edge": {"r²SCAN, whole hole": -0.16, "r²SCAN, half a hole": -0.1, "LAK, whole hole": -0.23}, "mean energy": {"r²SCAN, whole hole": -0.13, "r²SCAN, half a hole": -0.17, "LAK, whole hole": -0.18}}, "run_times": ["r²SCAN ground state, with core levels and field gradients, in VASP, 2 runs (173 to 174 atoms): 475 to 566 s each on 16 vCPUs (AMD EPYC).", "r²SCAN single point with a core hole, and its absorption at that density, in VASP, 2 runs (173 to 174 atoms): 1,529 to 1,727 s each on 16 vCPUs (AMD EPYC, Intel Xeon).", "r²SCAN single point with half a core hole, and its absorption at that density, in VASP, 2 runs (173 to 174 atoms): 1,879 to 2,332 s each on 16 vCPUs (AMD EPYC, Intel Xeon).", "LAK single point with a core hole, and its absorption at that density, in VASP, 2 runs (173 to 174 atoms): 2,308 to 2,683 s each on 16 vCPUs (AMD EPYC, Intel Xeon).", "LAK ground state, with core levels and field gradients, in VASP, 2 runs (173 to 174 atoms): 677 to 847 s each on 16 vCPUs (AMD EPYC, Intel Xeon)."]}